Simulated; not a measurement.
{"material": "WRh₃ on 6H-SiC(000-1)", "family": "contacts to silicon carbide", "design": {"semiconductor": "6H-SiC", "face": "(000-1)", "contact": "WRh3"}, "name": "WRh₃ on 6H-SiC(000-1)", "semiconductor": "6H-SiC", "semiconductor_face": "(000-1)", "contact": "WRh3", "contact_structure": "relaxed from COD 1523678", "contact_space_group": "P6_3/mmc", "spin": "none, so any magnetic order is left out", "terminating_element": null, "segregated_element": null, "method": "Periodic cells of alternating semiconductor and contact, each with two interfaces and its own orientation of the contact, which takes the strain. The learned potential PET-MAD chose each cell's endings and arrangement. Our DFT code then relaxed all but the semiconductor's middle in r²SCAN (PAW, 480 eV). A barrier joins r²SCAN's Fermi level to the bulk's HSE06 band edges through the electrostatic potential in that middle, with spin–orbit coupling in the valence edge. It is the named face's, and the interface energy is the mean of that face's and the opposite one's. The interface energy is against the bulk semiconductor and the strained contact, whose strain energy is the learned potential's, at the chemical potentials given, which are in the middle of any range that is left free, and against the pure element for any added atoms. That with no reservoir has each cell at the potentials that favour it least, of those that the two crystals allow. A relaxation has settled once its forces are under 0.12 eV/Å and the next step promises under 0.03 eV, or once they are under 0.35 eV/Å and two steps have gained under 0.03 eV.", "check_against_measurements": {"summary": "This method failed its comparison with measurements on such contacts. Against 8 published barriers of cleanly laid or reacted contacts on bare 6H-SiC, it was 0.39 eV off (root mean square), and 0.18 eV too high on average. Seven more, on oxygen-covered 3C-SiC, were 0.71 eV too low. Over all 15, the difference between two contacts was 0.51 eV off, which is worse than the 0.41 eV of predicting none, and had the right sign in only 12 of 23 pairs that differ by 0.2 eV or more. Most compounds, and interface energies, are unchecked. The calculated gaps are 0.11 to 0.14 eV under the measured ones in Hara's thesis (Kyoto University). So these values are this method's, and aren't known to be a real contact's.", "properties": {}}, "notes": ["on this polar face the barrier is rough, as the potential's slope in the semiconductor's middle is followed in a straight line to the face", "every interface is clean and at 0 K; the search lets the outer 3 to 4 Å of each crystal mix, which for a reactive metal can take up most or all of the contact, as that may be only 11 Å thick", "the search is short and can miss the lowest arrangement, and the barriers have no image lowering or band bending", "the k-mesh is shifted to leave out the zone's centre, so states at a band's very edge aren't sampled; a negative barrier means that the Fermi level lies in the band, and its size is rough", "VASP supplied the band edges' small steps from the k-mesh to the true extrema, and the spin–orbit shift", "the search could add or remove outer atoms, so the element that meets the contact needn't be the one that usually ends this face"], "caution": "Some of these results are doubtful; see the notes after them.", "electron_barrier_eV": 2.03, "hole_barrier_eV": 0.88, "hse06_band_gap_eV": 2.91, "interface_energy_J_per_m2": 0.28, "interface_energy_with_no_reservoir_J_per_m2": 1.17, "values_are": "means over the cells", "cells_without_a_result": 0, "barrier_standard_error_eV": 0.27, "barrier_standard_error_is": "from the 0.27 eV by which such a contact's cells usually scatter", "chemical_potentials_against_the_elements_eV": {"Si": -0.36, "C": -0.36, "W": -0.56, "Rh": -0.19}, "cells": [{"contact_face": "(0001)", "contact_strains_percent": [-2.5, -2.5], "area_angstrom2": 24.6, "formula": "C24Rh19Si28W4", "electron_barrier_eV": 2.03, "hole_barrier_eV": 0.88, "interface_energy_J_per_m2": 0.28, "rough_electron_barrier_at_the_opposite_face_eV": 1.46, "k_mesh": [6, 6, 1], "largest_force_eV_per_angstrom": 0.091, "relaxation_settled": true, "thickest_mixed_layer_angstrom": 2.1, "contact_atoms": 23, "contact_atoms_over_3.6_angstrom_from_the_semiconductors": 9, "structure_from_the_learned_potential": {"lattice_angstrom": [[4.615, 2.664, 0.0], [-4.615, 2.664, 0.0], [-0.223, -0.089, 35.561]], "species": ["W", "Rh", "Rh", "Rh", "Si", "Rh", "Rh", "Rh", "Si", "Si", "Si", "C", "C", "C", "Si", "Si", "Si", "C", "C", "C", "Si", "Si", "Si", "C", "C", "C", "Si", "Si", "Si", "C", "C", "C", "Si", "Si", "Si", "C", "C", "C", "Si", "Si", "Si", "C", "C", "C", "Si", "Si", "Si", "C", "C", "C", "Si", "Si", "Si", "C", "C", "C", "Si", "Si", "Rh", "Rh", "Rh", "Rh", "Si", "Rh", "Rh", "Rh", "W", "Rh", "Rh", "Rh", "W", "Rh", "Rh", "Rh", "W"], "cartesian_positions_angstrom": [[4.618, 2.676, -15.007], [2.24, 1.321, -15.014], [0.019, 2.748, -15.014], [2.364, 3.958, -15.015], [-1.533, 2.672, -13.037], [0.519, 1.491, -12.71], [3.076, 2.375, -12.713], [1.03, 4.15, -12.713], [0.012, 1.762, -10.42], [3.088, 1.797, -10.422], [1.519, 4.443, -10.422], [-1.542, 0.908, -9.763], [-0.011, 3.544, -9.762], [-3.059, 3.552, -9.763], [-0.003, 3.551, -7.876], [-1.54, 0.895, -7.876], [-3.072, 3.554, -7.876], [0.0, 0.002, -7.254], [1.539, 2.666, -7.25], [-1.538, 2.666, -7.241], [-1.537, 2.665, -5.351], [0.001, 0.002, -5.358], [1.539, 2.665, -5.356], [1.538, 0.889, -4.719], [-1.538, 0.888, -4.718], [0.001, 3.555, -4.718], [1.538, 0.888, -2.831], [-1.538, 0.888, -2.831], [0.0, 3.553, -2.831], [0.0, 1.776, -2.204], [1.538, 4.441, -2.204], [-1.538, 4.441, -2.204], [0.0, 1.776, -0.317], [1.538, 4.441, -0.317], [-1.538, 4.441, -0.317], [-1.538, 2.664, 0.307], [0.0, 0.0, 0.307], [1.538, 2.664, 0.307], [-1.538, 2.664, 2.2], [0.0, 0.0, 2.2], [1.538, 2.664, 2.2], [0.0, 1.776, 2.831], [1.538, 4.441, 2.831], [-1.538, 4.441, 2.831], [-0.004, 1.771, 4.725], [1.534, 4.437, 4.724], [-1.537, 4.44, 4.723], [1.544, 0.887, 5.334], [-1.546, 0.888, 5.354], [-0.004, 3.543, 5.352], [-3.1, 3.531, 7.228], [-0.004, 3.573, 7.26], [-1.518, 0.872, 7.265], [4.616, 2.66, 7.818], [1.538, 2.658, 7.853], [-1.538, 2.662, 7.875], [1.343, 2.462, 9.704], [-1.776, 2.607, 9.746], [-4.184, 2.896, 9.889], [2.279, 3.803, 11.454], [-0.145, 2.716, 11.467], [-2.525, 3.836, 11.742], [4.337, 2.541, 12.051], [0.583, 3.923, 13.87], [0.518, 1.293, 13.896], [2.828, 2.584, 13.923], [-1.749, 2.576, 13.951], [2.087, 3.915, 16.128], [-0.215, 2.591, 16.123], [2.084, 1.249, 16.125], [4.398, 2.583, 16.116], [0.561, 3.924, 18.335], [0.541, 1.26, 18.335], [2.856, 2.576, 18.336], [-1.756, 2.588, 18.353]]}, "structure_relaxed_in_r2scan": {"lattice_angstrom": [[4.615, 2.664, 0.0], [-4.615, 2.664, 0.0], [-0.247, -0.098, 35.495]], "species": ["W", "Rh", "Rh", "Rh", "Si", "Rh", "Rh", "Rh", "Si", "Si", "Si", "C", "C", "C", "Si", "Si", "Si", "C", "C", "C", "Si", "Si", "Si", "C", "C", "C", "Si", "Si", "Si", "C", "C", "C", "Si", "Si", "Si", "C", "C", "C", "Si", "Si", "Si", "C", "C", "C", "Si", "Si", "Si", "C", "C", "C", "Si", "Si", "Si", "C", "C", "C", "Si", "Si", "Rh", "Rh", "Rh", "Rh", "Si", "Rh", "Rh", "Rh", "W", "Rh", "Rh", "Rh", "W", "Rh", "Rh", "Rh", "W"], "cartesian_positions_angstrom": [[4.652, 2.667, -14.954], [2.259, 1.292, -14.994], [0.051, 2.752, -15.002], [2.424, 3.932, -15.004], [-1.503, 2.665, -12.997], [0.544, 1.487, -12.7], [3.105, 2.37, -12.708], [1.06, 4.15, -12.725], [0.006, 1.762, -10.407], [3.093, 1.789, -10.41], [1.517, 4.444, -10.414], [-1.547, 0.906, -9.768], [-0.01, 3.537, -9.759], [-3.057, 3.552, -9.768], [-0.004, 3.546, -7.869], [-1.541, 0.891, -7.873], [-3.073, 3.556, -7.872], [0.001, -0.001, -7.254], [1.539, 2.666, -7.246], [-1.542, 2.663, -7.24], [-1.54, 2.664, -5.347], [-0.001, 0.001, -5.353], [1.537, 2.665, -5.351], [1.537, 0.888, -4.721], [-1.54, 0.887, -4.721], [-0.001, 3.554, -4.721], [1.538, 0.888, -2.831], [-1.538, 0.888, -2.831], [0.0, 3.553, -2.831], [0.0, 1.776, -2.204], [1.538, 4.441, -2.204], [-1.538, 4.441, -2.204], [0.0, 1.776, -0.317], [1.538, 4.441, -0.317], [-1.538, 4.441, -0.317], [-1.538, 2.664, 0.307], [0.0, 0.0, 0.307], [1.538, 2.664, 0.307], [-1.538, 2.664, 2.2], [0.0, 0.0, 2.2], [1.538, 2.664, 2.2], [0.0, 1.776, 2.831], [1.538, 4.441, 2.831], [-1.538, 4.441, 2.831], [-0.001, 1.778, 4.722], [1.54, 4.448, 4.721], [-1.533, 4.444, 4.723], [1.546, 0.897, 5.335], [-1.544, 0.895, 5.348], [0.004, 3.55, 5.348], [-3.093, 3.544, 7.224], [0.002, 3.576, 7.248], [-1.514, 0.884, 7.25], [4.618, 2.667, 7.809], [1.547, 2.666, 7.848], [-1.535, 2.672, 7.867], [1.361, 2.5, 9.684], [-1.742, 2.601, 9.727], [-4.163, 2.906, 9.879], [2.154, 3.911, 11.497], [-0.132, 2.567, 11.498], [-2.404, 3.934, 11.665], [4.354, 2.548, 12.018], [0.572, 3.879, 13.869], [0.572, 1.241, 13.886], [2.854, 2.574, 13.907], [-1.727, 2.551, 13.838], [2.101, 3.901, 16.082], [-0.206, 2.56, 16.096], [2.103, 1.231, 16.097], [4.413, 2.562, 16.074], [0.575, 3.902, 18.296], [0.557, 1.238, 18.294], [2.874, 2.553, 18.285], [-1.744, 2.563, 18.32]]}}], "notes_on_the_results": {"notes": ["in its cell the two crystals have mixed, so the interface isn't abrupt: the barrier there is that of the mixed layer found, and not of the contact's own crystal and face, and the interface energy includes the heat of that reaction, as far as this thin cell and short search let it go", "the search could add or remove atoms at the chemical potentials given, as if from a reservoir, and the interface energy includes what that gained; had the two crystals been their only source, with pure elements left over, the same cells would give 1.17 J/m², or less if those elements reacted in turn"]}, "run_times": ["structure search with the learned potential PET-MAD, 2 runs (75 to 156 atoms): 492 to 654 s each on 16 vCPUs (AMD EPYC).", "r²SCAN relaxation in our DFT code (75 atoms): 228 s on 16 vCPUs (Intel Xeon).", "r²SCAN single point in our DFT code (75 atoms): 392 s on 16 vCPUs (Intel Xeon)."]}